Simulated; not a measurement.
{"formula": "BaGa2O3S", "space_group": "Imm2", "property": "electronic permittivity and Born charges", "method": {"name": "HSE06 perturbation theory, with the ions held, on the structure from r²SCAN", "program": "dft", "known_error": "In our tests of HSE06 on 19 crystals without moments, the electronic permittivity was typically 2% from the measured one, and at worst 35% too low."}, "notes": ["The indices and the reflectance, at normal incidence, hold well below the gap and above the vibrations, and the polarisability is by Clausius and Mossotti's relation. A single permittivity is a mean over directions, and the single index and the reflectance follow from the mean electronic permittivity. The principal indices are listed lowest first, and the birefringence is their spread.", "Tensors have x along a and y in the plane of a and b, and a Born tensor is that of the atom at its site's listed position, with a row for each direction of the field. An element's sites are numbered in the structure's order.", "The structure's stability wasn't tested in HSE06.", "The remaining notes are on the crystal's structure and ground state.", "The gap in r²SCAN is typically 20 to 30% too narrow, by our tests."], "values": {"electronic_permittivity": 3.61, "refractive_index": 1.9, "principal_refractive_indices": [1.884, 1.899, 1.92], "birefringence": 0.035, "reflectance_below_the_gap": 0.096, "electronic_polarisability_Å3_per_formula_unit": 13.6, "electronic_permittivity_tensor": [[3.55, 0, 0], [0, 3.68, 0], [0, 0, 3.61]], "born_charges_e": [{"site": "Ba1", "mean": 2.68, "tensor": [[3.0, 0, 0], [0, 2.55, 0], [0, 0, 2.5]]}, {"site": "Ba2", "mean": 2.71, "tensor": [[2.88, 0, 0], [0, 2.56, 0], [0, 0, 2.69]]}, {"site": "Ga", "mean": 2.74, "tensor": [[2.55, -0.24, 0.22], [-0.25, 2.93, 0.4], [-0.13, -0.07, 2.75]]}, {"site": "O1", "mean": -2.15, "tensor": [[-3.12, 0, 0], [0, -1.84, -0.17], [0, -0.09, -1.48]]}, {"site": "O2", "mean": -2.16, "tensor": [[-1.68, -0.27, -0.24], [-0.29, -2.28, -0.46], [-0.16, -0.2, -2.51]]}, {"site": "S", "mean": -1.72, "tensor": [[-1.55, 0, 0.04], [0, -2.02, 0], [0.05, 0, -1.6]]}]}, "structure": {"cell": {"a": 8.958, "b": 9.914, "c": 5.508}, "sites": [["Ba", "2a", 0, 0, 0], ["Ba", "2b", 0, 0.5, 0.3277], ["Ga", "8e", 0.195, 0.1878, 0.488], ["O", "4d", 0, 0.2013, 0.388], ["O", "8e", 0.2178, 0.1717, 0.8188], ["S", "4c", 0.3041, 0, 0.3302]], "relaxed_in": "r²SCAN", "starting_structure": "a calculated one, made by putting other elements into a structure from the Materials Project or the Crystallography Open Database and relaxing it with the learned potential PET-OMat"}, "ground_state": {"method": "r²SCAN", "program": "dft", "energy_above_hull_meV_per_atom": 14, "magnetic_order": "none"}, "notes_on_the_results": {"notes": ["The field's k-mesh was a little too coarse. So the response is corrected by two thirds of the change that r²SCAN shows from that mesh to a converged one, since HSE06's electronic permittivity changed by about that share in our tests. Uncorrected, its mean is 3.58."]}, "run_times": {"this_property": ["HSE06 single point (14 atoms, 16 k-points): 20 s on 16 vCPUs (Intel Xeon).", "HSE06 DFPT permittivity and Born charges with their ground state (14 atoms, 16 k-points): 20 min on 16 vCPUs (Intel Xeon).", "r²SCAN DFPT permittivity and Born charges with their ground state (14 atoms, 16 k-points): 3.0 min on 4 vCPUs (Intel Xeon).", "r²SCAN DFPT permittivity and Born charges with their ground state (14 atoms, 45 k-points, 96-point k-mesh for the field's response in a reduced basis): 76 s on 16 vCPUs (AMD EPYC).", "Together these used 5.9 vCPU-hours."]}}